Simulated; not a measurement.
{"material": "amorphous SiO₂/largely crystalline HfO₂ with an oxide layer of 75% Ac and 25% Gd", "family": "dipole layers between amorphous silica and largely crystalline hafnia", "design": {"dopant": "Gd", "codopant": "Ac", "share": 75}, "added_cations_1e14_per_cm2": {"Ac": 5.44, "Gd": 1.81}, "method": "Learned potentials made this structure. NEP89 quenched the two films, and PET-MAD relaxed them, and then, with every mass set to 25 u, melted the middle of the stack at 5000 K, held it at 3200 K for 4.5 ps, cooled it to 1400 K in 9 ps and then to 100 K, and relaxed it. r²SCAN in VASP at 420 eV (PAW, Γ point, dipole correction) then relaxed it for up to 12 steps, towards 0.12 eV/Å. Atoms tagged 0 stayed where the potentials put them, and those tagged 2 moved as one body. A threshold shift is the vacuum step of a blank, which is the same stack with a layer of HfO₂, less this stack's. The learned potential is poor for open 4f shells, so it melted Y in place of Gd, and only the DFT relaxation tells the two apart. There Gd is trivalent, with its 4f electrons held in the core, so their levels are left out of the gap. Our DFT code has no PAW file of Eu, Gd or Yb with 4f in the core, so VASP calculated these cells. The undoped ones are our DFT code's.", "check_against_measurements": "This method missed its check: for six elements, differences between mean shifts were 0.32 V off, where 0.25 was allowed and predicting no change gives 0.44. That supports a large change's direction, and not its size. The other quantities are unchecked. No measured shift was compared for Ac. Measured with Gd alone, in other stacks: about −0.35 V from a cap of unknown dose, though +0.11 V without the gate's silicon overlayer (Caraveo-Frescas et al., Applied Physics Letters, 2012).", "limits": "There is no silicon channel, gate metal or fixed charge, and the layer was put at the interface by hand. The potentials have no explicit long-range electrostatics. PET-MAD's energies favour large dipoles more than r²SCAN's do, so it probably exaggerates differences between layers. The slab's free faces can set its gap. The melt's height is fixed by an assumed volume for each oxide, which the added thickness mostly repeats.", "note": "This is one small glass. Its step scatters from glass to glass by 0.6 to 1.2 V, depending on the layer, so only the mean of many is a prediction. A state's shares are of its weight inside VASP's PAW spheres, and another division would give other shares.", "zero_of_the_shifts": "The blank only adds HfO₂ to HfO₂, which should shift nothing, yet its vacuum step lies 0.26 ± 0.05 V from that of the stack with no layer, for an unknown cause. So the zero of these shifts is unsure by about that much, and those from the blank were mostly more negative than the measured ones.", "threshold_shift_of_all_cells_V": {"mean": -0.62, "standard_error": 0.065, "cells": 128, "mean_from_the_stack_with_no_layer": -0.355}, "r2SCAN": {"vacuum_step_hafnia_less_silica_eV": -1.493, "slab_gap_eV": 3.49, "highest_filled_state_shares": {"O": 0.83, "Si": 0.0, "Hf": 0.03, "Gd": 0.0, "Ac": 0.14}, "lowest_empty_state_shares": {"O": 0.17, "Si": 0.0, "Hf": 0.78, "Gd": 0.03, "Ac": 0.01}, "threshold_shift_V": 0.486, "largest_force_left_eV_per_angstrom": 0.536, "dopants": {"Ac": {"effective_coordination_number": 5.55, "oxygen_bond_angstrom": 2.53, "share_of_its_oxygens_on_Si": 0.48, "share_of_its_oxygens_on_Hf": 0.61}, "Gd": {"effective_coordination_number": 4.15, "oxygen_bond_angstrom": 2.213, "share_of_its_oxygens_on_Si": 0.22, "share_of_its_oxygens_on_Hf": 0.56}}, "Si_O_Si_bridges": 41, "oxygens_on_one_Si": 14, "O_O_bonds": 0}, "structure_from_the_learned_potentials": {"cell_angstrom": [10.5, 10.5, 30.0], "elements": "O Si O Si O O O O O O Si O Si O O O O Si O Si O O O Si O O Si O O O O Si Si Si O O Si O Si O O O O O O O Si Si Si O Si O Si Si O Si O O O O Si O Si Si O O O O O O Si O O Hf O O Hf Hf Hf Hf O Hf O O Hf O Hf Hf Hf Hf O Hf O O O Hf O O Hf Hf O O O O O O O O O O O Hf Hf O O O O O Hf O Hf Hf O Hf Hf O O O Hf O O O O O O O Hf O O O O O O O O O O Gd Ac O O Gd O O Ac O Ac O Ac O O O Ac Ac", "tags": "01110011101001001010010001100110000011100011000111010000011110111111101121121222211212222111122112211222212212121121222121121112222112111112121111111111111111111111", "positions_angstrom": [[3.092, 1.121, 7.698], [10.015, 1.333, 11.661], [1.121, 1.756, 11.826], [8.562, 1.443, 14.558], [2.183, 6.984, 5.907], [3.866, 6.94, 7.948], [1.666, 2.391, 9.44], [10.108, 8.354, 9.741], [1.814, 4.157, 11.507], [9.058, 6.115, 8.616], [0.619, 9.344, 10.514], [5.565, 9.463, 7.54], [1.804, 0.98, 8.664], [0.217, 6.022, 10.719], [3.583, 2.873, 5.884], [0.832, 9.074, 6.546], [9.062, 1.962, 10.524], [8.568, 6.41, 7.106], [5.735, 8.8, 13.862], [7.041, 9.083, 8.101], [3.903, 4.361, 8.181], [10.122, 10.232, 11.428], [1.005, 6.893, 8.219], [4.42, 4.039, 6.667], [9.868, 6.897, 6.216], [4.087, 8.187, 12.087], [5.197, 3.558, 10.798], [9.535, 0.22, 5.537], [8.294, 2.97, 8.167], [3.044, 6.547, 10.189], [5.044, 2.772, 15.654], [8.001, 0.454, 6.07], [0.483, 0.132, 6.272], [3.167, 1.306, 6.093], [6.786, 10.088, 5.332], [8.024, 4.979, 6.483], [2.803, 7.288, 15.922], [5.14, 4.858, 20.688], [4.691, 6.333, 17.891], [7.524, 7.674, 7.348], [7.779, 2.079, 5.892], [0.487, 0.898, 7.719], [6.947, 8.854, 9.708], [3.164, 8.015, 14.503], [7.997, 10.326, 7.599], [5.934, 3.531, 6.874], [3.774, 6.914, 6.303], [7.996, 3.042, 9.792], [2.141, 2.712, 10.93], [2.135, 6.316, 12.611], [7.532, 3.424, 6.815], [1.761, 8.245, 16.692], [3.947, 5.738, 9.054], [5.308, 9.598, 5.943], [4.627, 8.132, 5.592], [0.841, 7.464, 6.695], [4.285, 0.281, 5.525], [6.371, 2.685, 10.041], [9.717, 1.417, 15.748], [1.699, 10.219, 9.667], [0.884, 5.366, 12.054], [4.343, 5.45, 5.839], [10.332, 6.782, 9.347], [4.152, 8.952, 13.645], [8.222, 4.384, 10.604], [2.405, 5.751, 15.635], [3.775, 2.658, 10.915], [5.048, 5.096, 10.132], [10.376, 5.001, 13.22], [1.712, 0.873, 5.461], [2.747, 7.372, 11.534], [5.544, 3.848, 12.335], [3.816, 3.167, 22.661], [9.186, 3.25, 20.521], [7.762, 8.357, 20.966], [9.016, 8.413, 24.616], [0.079, 8.13, 17.871], [10.313, 3.162, 24.244], [2.402, 8.415, 23.143], [5.065, 3.163, 24.245], [6.537, 10.163, 22.853], [6.765, 1.517, 19.313], [8.355, 5.084, 15.875], [9.065, 6.662, 22.658], [9.471, 10.267, 20.561], [9.016, 1.415, 24.615], [10.313, 6.662, 24.243], [10.314, 10.162, 24.244], [7.65, 1.413, 23.14], [3.988, 6.439, 20.638], [3.267, 8.428, 20.88], [4.276, 3.111, 20.419], [8.008, 1.385, 21.045], [9.065, 10.161, 22.658], [3.767, 8.416, 24.619], [9.062, 6.604, 20.511], [7.646, 7.037, 12.865], [3.767, 4.919, 24.62], [2.401, 4.916, 23.144], [6.906, 8.541, 19.017], [2.711, 1.089, 20.641], [0.957, 4.913, 24.666], [3.767, 1.416, 24.618], [9.016, 4.914, 24.616], [1.288, 6.665, 22.855], [7.848, 0.031, 14.856], [9.067, 3.163, 22.657], [6.21, 8.412, 24.664], [5.36, 1.432, 20.968], [6.538, 3.162, 22.855], [8.052, 3.044, 18.998], [5.064, 10.162, 24.245], [6.653, 3.89, 16.235], [10.477, 10.286, 17.959], [6.209, 1.412, 24.666], [8.412, 7.192, 18.677], [1.287, 3.163, 22.856], [1.288, 10.165, 22.856], [7.651, 4.913, 23.14], [10.377, 4.973, 20.343], [2.4, 1.414, 23.144], [8.625, 10.416, 16.908], [5.447, 10.093, 19.105], [7.65, 8.413, 23.141], [4.14, 10.286, 20.66], [2.472, 5.157, 21.0], [7.14, 1.349, 17.199], [3.816, 10.164, 22.66], [5.064, 6.662, 24.244], [6.537, 6.662, 22.853], [3.816, 6.666, 22.66], [0.486, 3.399, 18.049], [5.242, 2.598, 18.704], [0.958, 8.413, 24.668], [1.863, 2.899, 14.835], [3.295, 5.95, 18.645], [1.489, 4.846, 19.122], [8.139, 10.252, 19.031], [5.756, 5.253, 17.439], [0.958, 1.412, 24.668], [7.675, 2.769, 14.653], [6.209, 4.912, 24.666], [0.527, 6.169, 17.899], [10.446, 1.48, 20.345], [2.724, 0.766, 16.959], [4.316, 7.312, 16.637], [10.345, 8.423, 20.029], [1.483, 1.508, 18.668], [3.824, 4.164, 14.193], [2.717, 3.257, 19.187], [1.602, 8.495, 11.464], [6.543, 8.333, 11.737], [6.004, 5.138, 14.786], [3.682, 10.46, 13.905], [5.047, 0.507, 16.391], [9.388, 1.57, 13.137], [1.542, 0.662, 14.989], [9.358, 8.514, 16.349], [7.299, 7.311, 15.381], [7.98, 4.972, 21.043], [5.341, 7.235, 19.119], [6.879, 9.063, 17.051], [7.854, 4.636, 12.884], [0.196, 4.447, 15.894]]}, "structure_after_r2SCAN": {"cell_angstrom": [10.5, 10.5, 30.0], "elements": "O Si O Si O O O O O O Si O Si O O O O Si O Si O O O Si O O Si O O O O Si Si Si O O Si O Si O O O O O O O Si Si Si O Si O Si Si O Si O O O O Si O Si Si O O O O O O Si O O Hf O O Hf Hf Hf Hf O Hf O O Hf O Hf Hf Hf Hf O Hf O O O Hf O O Hf Hf O O O O O O O O O O O Hf Hf O O O O O Hf O Hf Hf O Hf Hf O O O Hf O O O O O O O Hf O O O O O O O O O O Gd Ac O O Gd O O Ac O Ac O Ac O O O Ac Ac", "tags": "01110011101001001010010001100110000011100011000111010000011110111111101121121222211212222111122112211222212212121121222121121112222112111112121111111111111111111111", "positions_angstrom": [[3.092, 1.121, 7.698], [10.084, 1.389, 11.525], [1.18, 1.773, 11.773], [8.756, 1.856, 14.35], [2.183, 6.984, 5.907], [3.866, 6.94, 7.948], [1.743, 2.407, 9.421], [10.122, 8.35, 9.794], [1.895, 4.187, 11.454], [9.058, 6.115, 8.616], [0.634, 9.344, 10.574], [5.565, 9.463, 7.54], [1.804, 0.98, 8.664], [0.279, 6.045, 10.743], [3.583, 2.873, 5.884], [0.832, 9.074, 6.546], [9.174, 1.808, 10.26], [8.568, 6.41, 7.106], [5.91, 9.124, 13.732], [7.041, 9.083, 8.101], [3.903, 4.361, 8.181], [10.128, 10.243, 11.508], [1.005, 6.893, 8.219], [4.42, 4.039, 6.667], [9.868, 6.897, 6.216], [4.236, 8.375, 11.916], [5.28, 3.564, 10.811], [9.535, 0.22, 5.537], [8.294, 2.97, 8.167], [3.095, 6.6, 10.172], [5.383, 3.056, 15.665], [8.001, 0.454, 6.07], [0.483, 0.132, 6.272], [3.167, 1.306, 6.093], [6.786, 10.088, 5.332], [8.024, 4.979, 6.483], [3.162, 7.66, 15.752], [5.873, 5.648, 20.372], [5.202, 7.019, 17.627], [7.524, 7.674, 7.348], [7.779, 2.079, 5.892], [0.487, 0.898, 7.719], [7.031, 8.932, 9.696], [3.328, 8.244, 14.251], [7.997, 10.326, 7.599], [5.934, 3.531, 6.874], [3.774, 6.914, 6.303], [8.066, 2.974, 9.782], [2.234, 2.734, 10.913], [2.335, 6.359, 12.575], [7.532, 3.424, 6.815], [2.189, 8.699, 16.513], [3.947, 5.738, 9.054], [5.308, 9.598, 5.943], [4.627, 8.132, 5.592], [0.841, 7.464, 6.695], [4.285, 0.281, 5.525], [6.44, 2.653, 10.063], [10.044, 1.773, 15.384], [1.663, 10.24, 9.683], [1.05, 5.429, 12.051], [4.343, 5.45, 5.839], [10.343, 6.775, 9.368], [4.33, 9.195, 13.4], [8.395, 4.273, 10.616], [2.749, 6.11, 15.703], [3.862, 2.659, 10.939], [5.062, 5.063, 10.098], [10.597, 5.091, 13.28], [1.712, 0.873, 5.461], [2.895, 7.475, 11.511], [5.692, 3.907, 12.322], [4.605, 3.825, 22.355], [10.014, 3.796, 20.107], [8.513, 9.032, 20.723], [9.806, 9.071, 24.309], [0.522, 8.672, 17.653], [11.102, 3.82, 23.937], [3.191, 9.073, 22.836], [5.854, 3.821, 23.939], [7.326, 10.821, 22.547], [7.414, 2.132, 19.044], [8.67, 5.369, 15.922], [9.855, 7.32, 22.352], [10.1, 10.816, 20.284], [9.805, 2.073, 24.309], [11.102, 7.32, 23.937], [11.104, 10.82, 23.938], [8.439, 2.071, 22.834], [4.651, 7.156, 20.347], [3.898, 9.12, 20.661], [4.995, 3.92, 20.072], [8.686, 2.026, 20.741], [9.854, 10.82, 22.352], [4.556, 9.074, 24.313], [9.841, 7.146, 20.233], [8.02, 7.392, 12.877], [4.556, 5.577, 24.313], [3.19, 5.574, 22.838], [7.539, 9.135, 18.857], [3.346, 1.832, 20.497], [1.747, 5.571, 24.36], [4.556, 2.074, 24.312], [9.806, 5.572, 24.31], [2.077, 7.323, 22.548], [8.02, 0.453, 14.671], [9.856, 3.821, 22.351], [6.999, 9.07, 24.357], [5.957, 2.181, 20.571], [7.328, 3.82, 22.548], [8.796, 3.58, 18.65], [5.854, 10.82, 23.938], [6.936, 4.173, 16.323], [11.05, 10.848, 17.508], [6.998, 2.07, 24.36], [9.063, 7.836, 18.451], [2.077, 3.821, 22.55], [2.077, 10.823, 22.549], [8.44, 5.571, 22.834], [11.184, 5.604, 20.37], [3.189, 2.072, 22.838], [9.082, 10.867, 16.629], [6.164, 10.714, 18.971], [8.439, 9.071, 22.834], [4.743, 10.987, 20.362], [3.293, 5.707, 20.737], [7.596, 1.861, 16.987], [4.605, 10.822, 22.354], [5.853, 7.32, 23.938], [7.326, 7.32, 22.547], [4.606, 7.324, 22.353], [0.905, 3.961, 18.377], [6.137, 3.552, 18.406], [1.748, 9.071, 24.361], [2.173, 3.09, 15.271], [3.842, 6.654, 18.448], [2.142, 5.467, 18.988], [8.776, 10.834, 18.745], [6.282, 5.958, 17.214], [1.748, 2.07, 24.361], [7.936, 3.192, 14.605], [6.998, 5.57, 24.359], [0.981, 6.728, 17.928], [11.131, 1.95, 20.079], [3.424, 0.901, 17.016], [4.723, 7.896, 16.341], [11.033, 9.067, 19.758], [2.229, 2.099, 18.43], [4.093, 4.403, 14.242], [3.463, 3.93, 18.778], [1.656, 8.517, 11.493], [7.189, 8.956, 11.85], [6.261, 5.416, 14.719], [3.847, 10.703, 13.698], [5.606, 0.705, 16.005], [9.276, 1.941, 12.809], [1.903, 0.722, 15.173], [9.86, 9.033, 16.06], [7.666, 7.5, 15.364], [8.72, 5.589, 20.708], [5.875, 7.969, 18.815], [7.415, 9.515, 16.9], [7.98, 4.913, 12.824], [0.464, 4.691, 15.881]]}, "run_times": ["melt and quench of 2 cells with the learned potential PET-MAD, 64 runs (164 atoms): 2,941 to 5,178 s each on 4 vCPUs (AMD EPYC, Intel Xeon).", "r²SCAN relaxation in VASP, 128 runs (164 atoms): 1,108 to 4,688 s each on 16 vCPUs (AMD EPYC, Intel Xeon).", "HSE06 single point in VASP, 4 runs (164 atoms): 1,620 to 2,258 s each on 16 vCPUs (AMD EPYC, Intel Xeon)."]}